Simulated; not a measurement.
{"formula": "Tl3PbCd2F9", "space_group": "P-3m1", "property": "orbital make-up of the electronic states", "method": {"name": "r²SCAN, with Löwdin's projections of the states", "program": "our DFT code", "known_error": "In our tests on 61 crystals, our DFT code and VASP agreed within 0.05 eV on a centre and 1 point on a share nine times in ten, but another choice of orbitals often changes a share by 10 to 60% of itself, and typically moves a centre by 0.1 eV, or by 0.3 for an early metal's d and 0.7 for a metal's p."}, "notes": ["Our DFT code projects the states on free atoms' orbitals, made orthogonal by Löwdin's method, and our own script averages over energy, so counts and shares are approximate.", "A shell's centre is the mean energy of the middle 80% of its filled states, over all its element's atoms, and its marks are the means around their 10% and 90% points. Its count includes its share of the bonds, so a formally empty shell has one too.", "What a shell has below the lowest energy that is counted, as in the 2s bands of N, O and F, is left out, so its count can be short.", "In our tests against measurement (in arXiv:1505.05245 and arXiv:2007.11150), r²SCAN put the d states of Zn and Cd 1.6 to 3.2 eV too high.", "The shares of the highest filled and the lowest empty state are means over any states that are degenerate with them. Those within 0.3 eV can differ, since a flatter band nearby can outweigh that state.", "The rest of the states lies in shells that aren't named, such as most elements' outer s, or in no orbital, as between the atoms. Most metals' empty p shells aren't projected on, so their neighbours' counts and shares take in part of that weight.", "These states are calculated without spin–orbit coupling, which would split Pb 6p and Tl 6p.", "The remaining notes are on the crystal's structure and ground state.", "Without spin–orbit coupling, the gap in r²SCAN of a halide of Tl or Pb is typically about 10% too narrow.", "With spin–orbit coupling a gap in r²SCAN is usually too narrow, so it needn't be nearer the real one than the gap without."], "structure": {"cell": {"a": 6.296, "c": 8.206}, "sites": [["Tl", "1a", 0, 0, 0], ["Tl", "2d", "1/3", "2/3", 0.2665], ["Pb", "1b", 0, 0, 0.5], ["Cd", "2d", "1/3", "2/3", 0.8359], ["F", "3e", 0.5, 0, 0], ["F", "6i", 0.1629, 0.8371, 0.6989]], "relaxed_in": "r²SCAN", "starting_structure": "a calculated one from the Alexandria database"}, "values": {"filled_shells": {"Tl 6s": {"electrons_per_atom": 1.9, "centre_eV": -3.06, "lower_mark_eV": -4.8, "upper_mark_eV": -1.3}, "Tl 6p": {"electrons_per_atom": 0.4, "centre_eV": -3.3, "lower_mark_eV": -5.2, "upper_mark_eV": -2.0}, "Pb 6s": {"electrons_per_atom": 1.9, "centre_eV": -4.48, "lower_mark_eV": -7.3, "upper_mark_eV": -0.2}, "Pb 6p": {"electrons_per_atom": 0.7, "centre_eV": -3.66, "lower_mark_eV": -5.5, "upper_mark_eV": -2.4}, "Cd 4d": {"electrons_per_atom": 9.9, "centre_eV": -6.11, "lower_mark_eV": -6.9, "upper_mark_eV": -3.4}, "F 2p": {"electrons_per_atom": 5.7, "centre_eV": -2.95, "lower_mark_eV": -5.1, "upper_mark_eV": -1.8}}, "shares_within_0.3_eV_of_the_valence_band_top_percent": {"F 2p": 60, "Pb 6s": 29, "Cd 4d": 6, "Tl 6p": 1, "Tl 6s": 1, "the rest": 2}, "shares_within_0.3_eV_of_the_conduction_band_bottom_percent": {"Tl 6p": 61, "Pb 6p": 9, "F 2p": 9, "Tl 6s": 2, "Pb 6s": 1, "the rest": 17}, "shares_of_the_highest_filled_state_percent": {"F 2p": 63, "Pb 6s": 26, "Cd 4d": 8, "Tl 6p": 2, "the rest": 1}, "shares_of_the_lowest_empty_state_percent": {"Tl 6p": 63, "F 2p": 11, "Pb 6p": 10, "the rest": 16}}, "ground_state": {"method": "r²SCAN", "program": "our DFT code", "energy_above_hull_meV_per_atom": 40, "magnetic_order": "none"}, "notes_on_the_results": {"notes": ["Energies are from the valence-band top, and states are counted down to −12 eV, or −17 for Tl 6s, Pb 6s and Cd 4d. A shell may have gaps between its marks, so its centre is a mean and needn't be a level. Weight in a distant band can pull a mark far out, and the centre too."]}, "run_times": {"this_property": ["Our DFT code, r²SCAN single point with density of states (15 atoms, 75 k-points, 700-point k-mesh for the density of states): 20 s on 16 vCPUs (Intel Xeon)."]}}